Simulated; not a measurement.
{"formula": "K3WCl2F6", "space_group": "P-3m1", "property": "orbital make-up of the electronic states", "method": {"name": "r²SCAN+U (U = 3 eV on W), with Löwdin's projections of the states", "program": "our DFT code", "known_error": "In our tests on eleven compounds of Cr to Ni, VASP's U, which acts on other orbitals than our DFT code's, gave the d states 1 to 9 points more of the valence edge, in one made the lowest empty state another band's, and moved the d states' centre up by up to 0.4 eV and the anion's p down by up to 0.6 in the five where those were compared, while another choice of orbitals often changes a share by 10 to 60% of itself."}, "notes": ["Our DFT code projects the states on free atoms' orbitals, made orthogonal by Löwdin's method, and our own script averages over energy, so counts and shares are approximate.", "A shell's centre is the mean energy of the middle 80% of its filled states, over all its element's atoms, and its marks are the means around their 10% and 90% points. Its count includes its share of the bonds, so a formally empty shell has one too.", "What a shell has below the lowest energy that is counted, as in the 2s bands of N, O and F, is left out, so its count can be short.", "Energies are from the valence-band top, and states are counted down to −12 eV, or −17 for K 3p. A shell may have gaps between its marks, so its centre is a mean and needn't be a level. Weight in a distant band can pull a mark far out, and the centre too.", "The U lowers the filled states of the shell that it acts on and raises the empty ones, so these figures depend on its size.", "The shares of the highest filled and the lowest empty state are means over any states that are degenerate with them. Those within 0.3 eV can differ, since a flatter band nearby can outweigh that state.", "The rest of the states lies in shells that aren't named, such as most elements' outer s, or in no orbital, as between the atoms. Most metals' empty p shells aren't projected on, so their neighbours' counts and shares take in part of that weight.", "These states are calculated without spin–orbit coupling, which would split W 5d.", "The remaining notes are on the crystal's structure and ground state.", "The gap in r²SCAN+U may be too narrow, but a U on Mo or W can also open a gap in a crystal that is really a metal.", "The magnetic orders were compared without spin–orbit coupling, which is strong on W, and can change which is lowest.", "r²SCAN+U can choose the wrong magnetic order, or give one to a crystal that really has none.", "A U can give moments to a compound with one d electron that really has none, as it does the metal SrVO₃, and VO₂, whose ions really pair."], "caution": "The crystal's structure or ground state is in some doubt; see the notes after the results.", "structure": {"cell": {"a": 8.029, "c": 4.304}, "sites": [["K", "3e", 0.5, 0, 0], ["W", "1b", 0, 0, 0.5], ["Cl", "2d", "1/3", "2/3", 0.4738], ["F", "6i", 0.1157, 0.8843, 0.7364]], "relaxed_in": "r²SCAN+U (U = 3 eV on W)", "starting_structure": "a calculated one from the Alexandria database"}, "values": {"filled_shells": {"K 3p": {"electrons_per_atom": 6.0, "centre_eV": -12.21, "lower_mark_eV": -12.3, "upper_mark_eV": -12.1}, "W 5d": {"electrons_per_atom": 2.9, "centre_eV": -5.8, "lower_mark_eV": -7.3, "upper_mark_eV": 0.0}, "Cl 3p": {"electrons_per_atom": 5.8, "centre_eV": -1.31, "lower_mark_eV": -1.6, "upper_mark_eV": -1.1}, "F 2p": {"electrons_per_atom": 5.5, "centre_eV": -5.03, "lower_mark_eV": -7.0, "upper_mark_eV": -3.8}}, "shares_within_0.3_eV_of_the_valence_band_top_percent": {"W 5d": 55, "F 2p": 40, "Cl 3p": 2, "the rest": 3}, "shares_within_0.3_eV_of_the_conduction_band_bottom_percent": {"W 5d": 72, "F 2p": 24, "the rest": 4}, "shares_of_the_highest_filled_state_percent": {"W 5d": 55, "F 2p": 40, "Cl 3p": 3, "the rest": 3}, "shares_of_the_lowest_empty_state_percent": {"W 5d": 72, "F 2p": 24, "the rest": 4}}, "ground_state": {"method": "r²SCAN+U", "program": "our DFT code", "energy_above_hull_meV_per_atom": 34, "magnetic_order": "antiferromagnetic"}, "notes_on_the_results": {"notes": ["The highest energy at which K 3p holds most of the states is −11.89 eV, and the next band begins 4.50 eV above that.", "The remaining notes are on the crystal's structure and ground state.", "The crystal's relaxation began in space group C2/m with 12 atoms in the primitive cell, and ended within 0.03 Å of the higher symmetry of space group P-3m1.", "The electrons with a U may settle in several states, and this is the lowest that a search found in this cell."]}, "run_times": {"this_property": ["Our DFT code, r²SCAN+U single point with density of states (24 atoms, 4×4×4 k-mesh, 8×8×8 k-mesh for the density of states, spin-polarised): 1.8 min on 16 vCPUs (Intel Xeon)."]}}